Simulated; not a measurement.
{"kind": "a ferroelectric domain wall in a random alloy", "material": "Al₀.₆₆₇Lu₀.₃₃₃N", "phase": "wurtzite (P6₃mc), whose non-polar parent has flat hexagonal layers. That phase is assumed, and needn't be the stable one, nor switch in practice", "condition": "on its own relaxed lattice", "wall": "180° wall on (10-10), the zigzag inversion boundary IDB*", "method": "Plane-wave PAW DFT at 0 K, with no applied field and no zero-point energy, in the DFT code, whose builds are named with the runs below. The main method is r²SCAN+rVV10, on whose forces the structures were relaxed. The periodic cell has 216 sites and two walls, and is 26 Å long. It holds one random arrangement (number 1), with the guests spread evenly over the planes, and its lattice is the single domain's, relaxed in the host's shape. The wall's energy is the mean of four walls, from two cells in which the domains have changed places, so that the alloy's local preference for either domain cancels. One wall was then put at four places, 2.9 Å apart, which climbing elastic bands join, with the wall held flat, so that all the rows of atoms in one plane reverse together. A wall that moves row by row meets lower barriers. The learned potential PET-MAD proposed starts and steps. It relaxed 6 shaken copies of each single domain, 11 of each place of the wall and several starting paths for each band, and DFT tried the lowest. A copy of a single domain in which a row had reversed wasn't counted, though in a rich alloy one can be lower. The values in r²SCAN, PBEsol, LDA and HSE06 are single points on the main method's structures, stretched as each one's lattice of the pure host is, which tend to agree better than separate relaxations would. In a rich alloy the pure host's stretch leaves the other methods under stress. The DFT code's energies are on a shifted 2×2×1 k-mesh, at a cutoff of 540 eV (510 in HSE06). Its search for lower electronic states was on for each of those points, which were closed shells, without spin.", "numerical_checks": "One arrangement in a small cell is only a sample. Along one series of AlScN the wall's energy strayed from a smooth trend by up to about 20%. Barriers hold only for the cell that is named, since in AlN eight lone defects' effects on one changed by 100% of their mean size, on average, in a cell of twice the area.", "series": ["The 180° wall on (10-10), the zigzag inversion boundary IDB*, in AlN alloyed with Lu, in arrangement 1, changing the share of its Al that is replaced", "The 180° wall on (10-10), the zigzag inversion boundary IDB*, in AlN with about 33% of its Al replaced, in arrangement 1, changing the guests"], "lab_check": "No measured barrier or binding energy was found, nor any directly measured wall energy, so those are unchecked. The main method met five of six marks on walls' structure and gap, which were set beforehand. At GaN's (10-10) wall one domain's Ga layers lie 7.5 pm along c from the other's N layers, against a measured 8 ± 1 (7% less), and the wall expands by 4.7 pm, against 0 ± 4, which is the miss (1.7% of the planes' spacing; Labat et al., doi:10.1021/acsnano.5b03857). That plane is lower than (11-20), as is seen. The gap there is unchanged within 0.4%, where luminescence suggests a fall of 0.55% (arXiv:1607.04036). That met its mark only barely, so small changes of a gap shouldn't be trusted. In GaN with 31% Sc, the steps between facing columns are 2% larger for the metals, and 15% smaller for N, than those imaged in a film that its authors modelled at that share (arXiv:2312.08645).", "wall_energy_mJ_per_m2": {"r²SCAN+rVV10": 162, "r²SCAN": 154, "PBEsol": 151, "LDA": 160, "HSE06": 152}, "mean_barrier_of_the_three_steps_in_both_directions_mJ_per_m2": {"r²SCAN+rVV10": 374, "r²SCAN": 376, "PBEsol": 337, "LDA": 352, "HSE06": 375}, "agreement": "The methods agree on the sign of the wall's energy, and span 7% of the largest value. The methods agree on the sign of the mean barrier to one step of the wall, and span 10% of the largest value.", "frame": "The wall lies in the xy plane, with the domain A above it and B below, and a step moves it upwards, so that B grows. From the non-polar parent, A's cations are shifted against its anions towards +x, and B's towards −x, and at a 90° wall both towards +z as well. A row is a line of atoms along x.", "steps": [{"band": 1, "cations_in_the_rows_that_reverse": {"Al": 8, "Lu": 4}, "barrier_upwards_and_downwards_eV": {"r²SCAN+rVV10": [2.249, 3.076], "r²SCAN": [2.277, 3.094], "PBEsol": [2.038, 2.789], "LDA": [2.093, 2.86], "HSE06": [2.261, 3.149]}}, {"band": 2, "cations_in_the_rows_that_reverse": {"Al": 8, "Lu": 4}, "barrier_upwards_and_downwards_eV": {"r²SCAN+rVV10": [2.661, 2.393], "r²SCAN": [2.69, 2.421], "PBEsol": [2.444, 2.182], "LDA": [2.501, 2.241], "HSE06": [2.706, 2.413]}}, {"band": 3, "cations_in_the_rows_that_reverse": {"Al": 8, "Lu": 4}, "barrier_upwards_and_downwards_eV": {"r²SCAN+rVV10": [2.172, 1.658], "r²SCAN": [2.158, 1.645], "PBEsol": [1.921, 1.48], "LDA": [1.992, 1.542], "HSE06": [2.128, 1.565]}}], "in_r²SCAN+rVV10": {"lattice_Å": {"a": 3.316, "c": 5.093}, "shift_between_the_domains_as_a_share_of_the_pure_host's": 0.922, "wall's_area_in_the_cell_Å2": 101.3, "pure_host's_wall_energy_mJ_per_m2": 257, "bonds_and_charges": {"about": "An ion's neighbours are the counter-ions within 1.27 times the mean of its three shortest bonds.", "in_a_single_domain": {"Al": {"ions_by_number_of_neighbours": {"4": 72}, "shortest_mean_longest_bond_Å": [1.831, 1.922, 2.119], "least_and_most_Bader_charge": [2.47, 2.5]}, "N": {"least_and_most_Bader_charge": [-2.5, -1.84]}, "Lu": {"ions_by_number_of_neighbours": {"4": 31, "5": 5}, "shortest_mean_longest_bond_Å": [2.082, 2.181, 2.715], "least_and_most_Bader_charge": [1.9, 1.99]}}, "within_2.9_Å_of_the_walls": {"Al": {"ions_by_number_of_neighbours": {"4": 32}, "shortest_mean_longest_bond_Å": [1.832, 1.916, 2.125], "least_and_most_Bader_charge": [2.47, 2.5]}, "N": {"least_and_most_Bader_charge": [-2.5, -1.85]}, "Lu": {"ions_by_number_of_neighbours": {"4": 11, "5": 5}, "shortest_mean_longest_bond_Å": [2.088, 2.191, 2.658], "least_and_most_Bader_charge": [1.9, 2.0]}}}}, "gap_on_the_k-mesh,_which_misses_Γ,_in_a_single_domain_and_with_the_walls_eV": {"r²SCAN+rVV10": [3.83, 3.69], "HSE06": [4.68, 4.54]}, "structure_in_r²SCAN+rVV10": {"about": "The atoms within 2.9 Å of the plane where the domains were joined, in Å.", "cell": [[10.187, 0.0, 0.0], [0.0, 9.947, 0.0], [-0.107, 1.581, 25.811]], "atoms": ["Al -0.406 6.464 -1.928", "N 2.929 6.761 -1.905", "Al -0.366 -0.068 -1.978", "N 2.666 -0.318 -2.040", "Al -0.400 3.448 -1.956", "N 3.060 3.402 -2.177", "Al 4.827 6.556 -1.862", "N 7.906 6.345 -2.011", "Lu 4.851 -0.061 -1.855", "N 7.910 0.142 -1.810", "Al 4.889 3.356 -1.978", "N 7.875 3.352 -1.974", "Al 2.092 8.176 -1.047", "N 0.023 8.207 -0.974", "Lu 2.209 1.642 -1.340", "N 0.062 1.685 -1.399", "Lu 2.373 4.975 -0.955", "N 0.140 4.947 -0.876", "Lu 7.624 8.203 -0.878", "N 5.428 8.059 -0.879", "Al 7.405 1.768 -1.034", "N 5.474 1.838 -0.952", "Al 7.254 4.869 -1.052", "N 5.282 4.939 -0.997", "Al 0.291 8.190 1.024", "N 2.193 8.088 0.822", "Lu -0.066 1.646 0.834", "N 2.095 1.635 0.748", "Al 0.341 5.032 1.070", "N 2.238 5.072 1.164", "Al 5.455 8.280 1.017", "N 7.319 8.444 1.252", "Al 5.589 1.703 0.920", "N 7.633 1.700 0.948", "Al 5.416 4.886 0.901", "N 7.324 4.732 0.826", "Lu 2.783 9.917 1.804", "N -0.314 9.742 2.036", "Lu 2.761 3.218 1.968", "N -0.242 3.490 2.015", "Al 2.900 6.641 1.839", "N -0.216 6.627 1.934", "Al 7.932 10.017 1.980", "N 4.973 10.037 1.785", "Al 8.026 3.361 1.900", "N 4.944 3.253 1.748", "Lu 7.842 6.503 1.920", "N 4.891 6.584 1.823"]}, "run_times": ["r²SCAN+rVV10 relaxation of the unit cell, with starts or steps proposed by the learned potential PET-MAD, and its Berry phases (4 atoms): 26 s on 8 vCPUs (AMD EPYC).", "r²SCAN+rVV10 relaxations and elastic bands of a clean wall in the DFT code, with starts or steps proposed by the learned potential PET-MAD (36 atoms): 259 s on 8 vCPUs (AMD EPYC).", "r²SCAN+rVV10 single points, with a search for lower electronic states (36 atoms): 39 s on 8 vCPUs (AMD EPYC).", "r²SCAN+rVV10 relaxations of the alloy's two single domains, in the DFT code, with starts or steps proposed by the learned potential PET-MAD (216 atoms): 507 s on 16 vCPUs (AMD EPYC).", "r²SCAN+rVV10 relaxations of the alloy with the wall at one place, in the DFT code, with starts or steps proposed by the learned potential PET-MAD, 5 runs (216 atoms): 231 to 384 s each on 16 vCPUs (AMD EPYC, Intel Xeon).", "r²SCAN+rVV10 elastic bands of one step of the wall, in the DFT code, with starts or steps proposed by the learned potential PET-MAD, 3 runs (216 atoms): 1,655 to 5,159 s each on 16 vCPUs (AMD EPYC).", "r²SCAN+rVV10 single points, with a search for lower electronic states (216 atoms): 1,491 s on 16 vCPUs (Intel Xeon).", "r²SCAN relaxation of the unit cell, with starts or steps proposed by the learned potential PET-MAD, and its Berry phases (4 atoms): 22 s on 8 vCPUs (AMD EPYC).", "r²SCAN single points, with a search for lower electronic states (216 atoms): 705 s on 16 vCPUs (AMD EPYC).", "PBEsol relaxation of the unit cell, with starts or steps proposed by the learned potential PET-MAD, and its Berry phases (4 atoms): 20 s on 8 vCPUs (AMD EPYC).", "PBEsol single points, with a search for lower electronic states (216 atoms): 573 s on 16 vCPUs (AMD EPYC).", "LDA relaxation of the unit cell, with starts or steps proposed by the learned potential PET-MAD, and its Berry phases (4 atoms): 17 s on 8 vCPUs (AMD EPYC).", "LDA single points, with a search for lower electronic states (216 atoms): 529 s on 16 vCPUs (AMD EPYC).", "HSE06 relaxation of the unit cell, with starts or steps proposed by the learned potential PET-MAD (4 atoms): 19 s on 8 vCPUs (AMD EPYC).", "HSE06 single points, with a search for lower electronic states (216 atoms): 273 s on one H200."]}